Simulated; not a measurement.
{"formula": "La2Cu3In", "space_group": "Fmmm", "property": "Bader charges", "method": {"name": "r²SCAN, with Bader's analysis of the density", "program": "our DFT code", "known_error": "In our tests on over 100 crystals, our DFT code's and VASP's mean charges of an element differed by 0.01 e in the median, and by about 0.3 e at most, in perchlorates, where our DFT code's match a calculation with all the electrons."}, "notes": ["A Bader charge is not an oxidation state: in a salt it's usually smaller, and in an alloy it also counts how the atoms share the space.", "Our own script averages the atoms' charges, and gives any maximum of the density on a bond between two like atoms of a non-metal or metalloid to those atoms.", "Electrons between the atoms, as in an electride, count as an atom's unless the density has a maximum there."], "values": {"mean_charges_e": {"La": 1.45, "Cu": -0.7, "In": -0.81}, "mean_basin_volumes_Å3": {"La": 23.9, "Cu": 21.0, "In": 28.5}}, "structure": {"cell": {"a": 8.075, "b": 8.947, "c": 15.435}, "sites": [["La", "8f", 0.25, 0.25, 0.25], ["La", "8g", 0.2313, 0, 0], ["Cu", "8i", 0, 0, 0.1625], ["Cu", "16m", 0, 0.2428, 0.0804], ["In", "8i", 0, 0, 0.3365]], "relaxed_in": "r²SCAN", "starting_structure": "a calculated one from the Alexandria database"}, "ground_state": {"method": "r²SCAN", "program": "our DFT code", "energy_above_hull_meV_per_atom": 87, "magnetic_order": "none"}, "run_times": {"this_property": ["Our DFT code, r²SCAN single point with Bader charges (12 atoms, 360 k-points): 21 s on 16 vCPUs (Intel Xeon)."]}}